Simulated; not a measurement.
{"fragment": "Al(C2H5)F", "formula": "AlC2H5F", "face": "CoAl(110)", "about": "Part of a network of reactions for the thermal atomic layer deposition of CoAl on itself. The slab was cut from the crystal at rev-vdW-DF2's lattice (a = 2.839 Å), and is 6.2 Å thick, with its lowest 50% of atoms held and Al and Co outermost. It's the face that NiAl and RhAl have lowest in rev-vdW-DF2, and its surface energy is 5% above that of CoAl's own lowest, (210), at the middle of the film's range of chemical potentials. In rev-vdW-DF2's tests of this slab with Cl, CO and an adatom, a finer k-mesh than the energies' moved an energy of adsorption by up to 0.02 eV (0.8%), a wider cell (where the site was the same) by 0.006 eV (0.3%), and more held layers by 0.04 eV (1.9%), where the percentages are of those energies' mean size. The clean slab has no moment in rev-vdW-DF2, but r²SCAN+rVV10 has a magnetic state that is 41 meV an atom lower, which isn't used.", "method": "Plane-wave PAW DFT. rev-vdW-DF2 made the structures and vibrations, from starts that learned potentials proposed, and r²SCAN+rVV10, optB88-vdW and RPBE are single points on those structures. optB88-vdW is close kin to rev-vdW-DF2, so their agreement shows little, and RPBE has no dispersion, so it binds large fragments too weakly. A star marks what is adsorbed. Each fragment is alone in its cell on a clean face, where a film that grows is crowded and rough. Energies are electronic, with no zero-point energy unless they say so. The slab is Al32Co32, with its lowest 32 atoms held, in a cell of 0.91 nm² by 25 Å, with a dipole correction. Its k-mesh is 2×2 shifted for structures and 3×3 shifted for energies, which are extrapolated from a Gaussian smearing of 0.2 eV. Each energy had a search for lower electronic states. rev-vdW-DF2's also tested for a magnet, and the other methods have spin only where it found one. Free molecules and solids were relaxed in rev-vdW-DF2 too, in cells and meshes of their own, and each method has one cutoff for them and the slab. Atoms count as bonded within 1.22 times the sum of their covalent radii plus 0.1 Å, and hollows of different stacking aren't told apart. Wavenumbers are with the slab held still, so by the reduced mass the stretch of a bond to one of its atoms is too low, by up to about half where that atom is much the lighter.", "search": "The learned potential PET-MAD relaxed 112 starts, which were made by docking it at random sites. It then tried 64 changes to the lowest. Another learned potential relaxed 144 more starts. DFT relaxed 5 of the proposed structures.", "known_errors": ["Against 9 binding energies of H, O and small molecules on Ru, Rh and Ir, derived from measurements, the mean absolute error was 0.33 eV (29% of the mean size) in rev-vdW-DF2, 0.49 (43%) in r²SCAN+rVV10, 0.33 (29%) in optB88-vdW and 0.29 (25%) in RPBE. In rev-vdW-DF2, all of them were too strong. RPBE's error is mostly that of NH₃ and two alkanes, which it binds too weakly or not at all. In rev-vdW-DF2, 7 differences between them of over 0.2 eV (0.61 on average) were 25% off, and 100% had the right sign. So rev-vdW-DF2 missed our pass mark (0.2 eV and 25%, with differences under 50% off and 85% right in sign). Trends between faces are barely tested. No measured case had a halogen, a precursor or a large ligand, or was on Mo or a compound.", "In all 26 whole reactions that were checked against tabulated enthalpies (of metal halides, carbonyls and RuO₄), all four methods put the way from the gaseous precursor to the film too far uphill, by a mean 1.6 to 1.9 eV a molecule (47% to 57% of the mean size). Their spread doesn't show this error, and how it's shared among the steps is unknown.", "A random 75 early fragments were searched again, about three times as hard and from another seed. In rev-vdW-DF2 that found a state over 0.1 eV lower (3% of a mean formation energy) in 6 of them, by at most 0.8 eV. The larger ones among them had had about 50 to 65 starts on PET-MAD, where later ones have 112."], "first_starts_that_became_something_else_on_PET-MAD": {"AlF* + C2H5*": 1}, "formation_energy_eV": {"reaction": "Al(solid) + 2 CH4(g) + HF(g) → Al(C2H5)F* + 2 H2(g)", "rev-vdW-DF2": -1.61, "r²SCAN+rVV10": -1.6, "optB88-vdW": -1.84, "RPBE": -0.74, "range": "1.10 eV, 76% of their mean size (0.24 eV without RPBE)", "signs": "agree"}, "in_rev-vdW-DF2": {"bonded": "Al to 2 Al and 2 Co; F to 1 Al", "bonds_to_the_slab_Å": {"Al1–Co(s)": [2.47, 2.48], "Al1–Al(s)": [2.69, 2.87], "F9–Al(s)": [1.96]}, "own_bonds_Å": {"Al1–C2": 1.97, "C2–H3": 1.1, "C2–H4": 1.1, "C2–C5": 1.53, "C5–H6": 1.1, "C5–H7": 1.1, "C5–H8": 1.1, "Al1–F9": 1.82}, "bader_charge_e": 0.24, "bader_charges_e": {"Al1": 1.9, "C2": -0.67, "H3": -0.01, "H4": -0.01, "C5": 0.03, "H6": -0.01, "H7": -0.02, "H8": -0.02, "F9": -0.96}, "work_function_eV": {"clean": 5.0, "with_it": 4.89}, "d_band_centre_of_the_bonded_atoms_when_clean_eV": -0.72, "largest_move_of_a_slab_atom_Å": 0.19, "wavenumbers_cm-1": "40 69 70 90 126 134 207 218 263 288 510 569 608 891 930 989 1159 1208 1365 1387 1437 1452 2908 2914 2943 2972 2973", "poses_and_their_eV_above_it_on_the_structures_mesh": [["Al to 2 Al and 2 Co; F to 1 Al", 0.0], ["Al to 2 Al and 2 Co; F to 1 Al", 0.04], ["Al to 2 Al and 2 Co", 0.3]], "structure_Å": "Al1 0.00 0.00 1.88; C2 -0.72 0.52 3.64; H3 -0.91 -0.42 4.19; H4 0.11 1.01 4.18; C5 -1.97 1.40 3.62; H6 -2.31 1.65 4.64; H7 -1.79 2.36 3.10; H8 -2.81 0.91 3.11; F9 1.47 -1.05 2.10; Al(s) -1.72 1.20 -0.08; Al(s) 1.69 -1.20 0.16; Co(s) 0.76 1.15 -0.18; Co(s) -0.84 -1.11 -0.18"}, "run_times": ["a search for a fragment's poses with the learned potential PET-MAD (73 atoms): 458 s on 16 vCPUs (AMD EPYC).", "relaxations with a learned potential, and not DFT (73 atoms): 23 s on one shared H100.", "rev-vdW-DF2 relaxation of a slab, 6 runs (64 to 73 atoms): 17 to 281 s each on 16 vCPUs (AMD EPYC, Intel Xeon).", "rev-vdW-DF2 single point on a slab, with a search for lower electronic states, 3 runs (64 to 73 atoms): 11 to 230 s each on 16 vCPUs (AMD EPYC).", "r²SCAN+rVV10 single point on a slab, with a search for lower electronic states, 2 runs (64 to 73 atoms): 66 to 264 s each on 16 vCPUs (AMD EPYC, Intel Xeon).", "optB88-vdW single point on a slab, with a search for lower electronic states, 2 runs (64 to 73 atoms): 23 to 35 s each on 16 vCPUs (AMD EPYC).", "RPBE single point on a slab, with a search for lower electronic states, 2 runs (64 to 73 atoms): 18 to 24 s each on 16 vCPUs (AMD EPYC).", "rev-vdW-DF2 force constants of an adsorbate by finite differences in the DFT code, 2 runs (73 atoms): 205 to 451 s each on 16 vCPUs (AMD EPYC, Intel Xeon)."]}